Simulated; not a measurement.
{"series": "Capture at the levels of S_O–Sn_Ga in β-Ga₂O₃", "what_changes": "the charge", "about": "These values are gathered from the members' own records, and the series may have further members that aren't given here. A pair of members is compared in the methods that have both. The methods disagree on it if two put it in opposite orders, each by more than any stated margin, and it's otherwise too close to tell if one is within that margin. Signs are counted likewise. A percentage is null where the mean size is within the margin. Agreement between methods doesn't show that they're right.", "quantities": [{"quantity": "the level above the valence band, in eV", "methods_and_checks": ["DFT, in supercells of 120 to 224 sites, with the screened hybrid HSE06, r²SCAN with 1/ε∞ of exact exchange (DD-r²SCAN), the middle-range hybrid HISS and plain r²SCAN. Each has its own band edges and its own curves, along the line between the two charges' minima. A small v is a vacancy. HSE06's levels passed their lab check, missing 55 measured ones, mostly in Si, Ge and GaN, by 0.13 eV on average (10% of the gap), while HISS's and r²SCAN's failed it. HSE06's differences within a host missed by 0.14 eV, nearly their own mean size, its only three in oxides were about 0.4 eV too shallow, and no gate oxide or silicon nitride was checked."], "members": [{"member": "(+3/+2)", "note": "It lies on site 1 of O's 3 kinds (3 Ga at a mean 1.91 Å in the crystal) and site 2 of Ga's 2 kinds (6 O at a mean 2.00 Å in the crystal). +2 is never the stable charge. Its own record has further notes.", "HSE06": 1.75, "DD-r²SCAN": 2.36, "HISS": 2.5, "r²SCAN": 0.6}, {"member": "(+2/+1)", "note": "It lies on site 1 of O's 3 kinds (3 Ga at a mean 1.91 Å in the crystal) and site 2 of Ga's 2 kinds (6 O at a mean 2.00 Å in the crystal). +2 is never the stable charge. Its own record has further notes. It's outside the gap in r²SCAN.", "HSE06": 0.57, "DD-r²SCAN": 1.19, "HISS": 1.02, "r²SCAN": -0.09}], "agreement": {"margin": 0.03, "all methods": {"on_each_pair's_order": {"disagree": 0}}, "DD-r²SCAN against HSE06": {"on_each_member's_sign": {"disagree": 0}, "on_each_pair's_order": {"disagree": 0}, "mean_difference": 0.615, "mean_absolute_difference_as_percent_of_the_mean_size": 53.0, "mean_absolute_difference_in_changes_between_members_as_percent_of_their_mean_size": 0.8}, "HISS against HSE06": {"on_each_member's_sign": {"disagree": 0}, "on_each_pair's_order": {"disagree": 0}, "mean_difference": 0.6, "mean_absolute_difference_as_percent_of_the_mean_size": 51.7, "mean_absolute_difference_in_changes_between_members_as_percent_of_their_mean_size": 25.4}, "r²SCAN against HSE06": {"on_each_pair's_order": {"disagree": 0}, "mean_difference": -0.905, "mean_absolute_difference_as_percent_of_the_mean_size": 78.0, "mean_absolute_difference_in_changes_between_members_as_percent_of_their_mean_size": 41.5}}}, {"quantity": "the mean of the two charges' relaxation energies, in eV", "methods_and_checks": ["DFT, in supercells of 120 to 224 sites, with the screened hybrid HSE06, r²SCAN with 1/ε∞ of exact exchange (DD-r²SCAN), the middle-range hybrid HISS and plain r²SCAN. Each has its own band edges and its own curves, along the line between the two charges' minima. A small v is a vacancy. These missed their lab check: 20 in HSE06, mostly in GaN, were too large by 0.17 eV on average (53% of their mean), as an offset and not a factor, though changes within a host were good to 28%."], "members": [{"member": "(+3/+2)", "note": "It lies on site 1 of O's 3 kinds (3 Ga at a mean 1.91 Å in the crystal) and site 2 of Ga's 2 kinds (6 O at a mean 2.00 Å in the crystal). +2 is never the stable charge. Its own record has further notes. HSE06's and r²SCAN's rest on an extended curve.", "HSE06": 2.48, "DD-r²SCAN": 2.7, "HISS": 2.82}, {"member": "(+2/+1)", "note": "It lies on site 1 of O's 3 kinds (3 Ga at a mean 1.91 Å in the crystal) and site 2 of Ga's 2 kinds (6 O at a mean 2.00 Å in the crystal). +2 is never the stable charge. Its own record has further notes. r²SCAN's rests on an extended curve.", "HSE06": 1.08, "DD-r²SCAN": 1.21, "HISS": 1.27, "r²SCAN": 0.73}]}, {"quantity": "the classical barrier to capturing an electron, in eV, where the level is in the gap and the curves give one under 2.5", "methods_and_checks": ["DFT, in supercells of 120 to 224 sites, with the screened hybrid HSE06, r²SCAN with 1/ε∞ of exact exchange (DD-r²SCAN), the middle-range hybrid HISS and plain r²SCAN. Each has its own band edges and its own curves, along the line between the two charges' minima. A small v is a vacancy. These missed their lab check: half of 16 in HSE06 were 0.12 to 2.3 eV where the measured activation energy is under 0.09, so a high one doesn't show that the real capture is slow."], "members": [{"member": "(+3/+2)", "note": "It lies on site 1 of O's 3 kinds (3 Ga at a mean 1.91 Å in the crystal) and site 2 of Ga's 2 kinds (6 O at a mean 2.00 Å in the crystal). +2 is never the stable charge. Its own record has further notes. HSE06's, DD-r²SCAN's, HISS's and r²SCAN's rest on an extended curve.", "HSE06": 0.01, "HISS": 0.06, "r²SCAN": 0.0}, {"member": "(+2/+1)", "note": "It lies on site 1 of O's 3 kinds (3 Ga at a mean 1.91 Å in the crystal) and site 2 of Ga's 2 kinds (6 O at a mean 2.00 Å in the crystal). +2 is never the stable charge. Its own record has further notes. DD-r²SCAN's and HISS's rest on an extended curve."}]}, {"quantity": "the classical barrier to capturing a hole, in eV, where the level is in the gap and the curves give one under 2.5", "methods_and_checks": ["DFT, in supercells of 120 to 224 sites, with the screened hybrid HSE06, r²SCAN with 1/ε∞ of exact exchange (DD-r²SCAN), the middle-range hybrid HISS and plain r²SCAN. Each has its own band edges and its own curves, along the line between the two charges' minima. A small v is a vacancy. These missed their lab check: half of 16 in HSE06 were 0.12 to 2.3 eV where the measured activation energy is under 0.09, so a high one doesn't show that the real capture is slow."], "members": [{"member": "(+3/+2)", "note": "It lies on site 1 of O's 3 kinds (3 Ga at a mean 1.91 Å in the crystal) and site 2 of Ga's 2 kinds (6 O at a mean 2.00 Å in the crystal). +2 is never the stable charge. Its own record has further notes.", "DD-r²SCAN": 0.06, "HISS": 0.07}, {"member": "(+2/+1)", "note": "It lies on site 1 of O's 3 kinds (3 Ga at a mean 1.91 Å in the crystal) and site 2 of Ga's 2 kinds (6 O at a mean 2.00 Å in the crystal). +2 is never the stable charge. Its own record has further notes.", "HSE06": 0.04, "DD-r²SCAN": 0.02, "HISS": 0.0}]}]}